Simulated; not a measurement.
{"material": "amorphous Zr₆₁Ta₃₃Nb₆ oxide", "family": "optical oxide films and glasses", "design": {"base": "Zr", "second": "Nb", "second_percent": 6, "third": "Ta", "third_percent": 33, "fourth": null, "fourth_percent": 0}, "nominal_atomic_percent": {"Nb": 1.88, "O": 68.7, "Ta": 10.33, "Zr": 19.09}, "method": "The learned potential PET-MAD-S 1.6 cooled 6 melts of about 99 atoms (starting temperature 4100 to 4300 K) at 89 to 94 K/ps, with its pressure corrected to DFT's, to 45% of their starting temperature, and then to 300 K in a few ps. r²SCAN+rVV10 then relaxed each glass's atoms and volume at 0 K. Springs kept the hot anions from pairing. So fast a quench leaves more disorder than a real glass has, and the composition may really crystallise or unmix. VASP then calculated the cells in r²SCAN+rVV10 at one k-point, without spin. A cell counts as relaxed if no force is over 0.15 eV/Å. A learned potential proposes how the ions follow a strain or a field, and directions in which it slides are pinned. That can leave one cell's modulus a fifth too high. The moduli are Voigt's averages, an upper bound. Neighbours are counted within 1.32 times the cation's usual distance to its three nearest anions, and their means are over the cations. The mean bond length averages each kind of bond's median. The formation energy is from the elements' crystals and molecules, whose runs had their own cutoff and k-meshes, with no correction. The electrons' responses are plain r²SCAN's. The spectrum is of independent electrons on a finer mesh, with the empty bands raised by HSE06's shift. Tauc's line is fitted where α is 30,000 to 200,000 per cm, and no gap is given where it ends well below the cells' lowest transitions. The index is at 633 nm, from ε∞ in a finite field, with that spectrum's dispersion.", "check_against_measurements": {"summary": "Against measurements on dense films and bulk glasses of oxides and oxynitrides, this method's mean error, and its root-mean-square error in a change, were: density 1% low and 5% (45 cases); Young's modulus 18% low and 21% (29 cases); index 1% high and 3% (34 cases); dielectric constant κ 3% low and 37% (76 cases); Tauc gap 13% low and 23% (31 cases, and 1 with no value). Over amorphous materials of all sorts, they were 1% high and 2% for 50 bond lengths, and 1% high and 13% for 53 coordination numbers. No formation energy or thermal conductivity was compared.", "properties": {"density": {"bar": "met", "least_change_taken_as_resolved": "12%"}, "Young's modulus": {"bar": "missed, with an error in a change of 21% (23% among films), against a bar of 11% and 64% for predicting no change", "least_change_taken_as_resolved": "26%"}, "refractive index": {"bar": "missed, with an error in a change of 4.1% among films, against a bar of 3.5% and 19% for predicting no change", "least_change_taken_as_resolved": "7%"}, "dielectric constant κ": {"bar": "missed, with an error in a change of 37% (45% among films), against a bar of 15% and 90% for predicting no change", "least_change_taken_as_resolved": "57%"}, "Tauc gap": {"bar": "missed, with an error in a change of 23%, against a bar of 9% and 39% for predicting no change", "least_change_taken_as_resolved": "26%"}, "mean bond length": {"bar": "missed, with an error in a change of 2.7% among films, against a bar of 2% and 22% for predicting no change", "least_change_taken_as_resolved": "4%"}, "mean coordination number": {"bar": "missed, with an error in a change of 13% (15% among films), against a bar of 10% and 69% for predicting no change", "least_change_taken_as_resolved": "17%"}}}, "known_limit": "In the comparison with measurements, five of nine films with much La or Zr had a calculated κ of 1.6 to 1.8 times the measured one, though two of LaLuO₃ had a third too little. So a rise in κ that comes from adding either may not be real.", "density_g_per_cm3": {"mean": 6.31, "standard_error": 0.096, "cells": 6}, "youngs_modulus_gpa": {"mean": 115.157, "standard_error": 4.298, "cells": 6}, "refractive_index": {"mean": 2.175, "standard_error": 0.02, "cells": 4}, "static_dielectric_constant": {"mean": 21.171, "standard_error": 0.602, "cells": 4}, "tauc_gap_ev": {"mean": 4.676, "standard_error": 0.059, "cells": 4}, "mean_coordination": {"mean": 6.28, "standard_error": 0.081, "cells": 6}, "mean_bond_length_angstrom": {"mean": 2.08, "standard_error": 0.005, "cells": 6}, "formation_energy_ev_per_atom": {"mean": -3.379, "standard_error": 0.007, "cells": 6}, "reuss_lower_bound_on_youngs_modulus_gpa": 99.073, "neighbours": {"Nb": {"O": {"number": 5.727, "median_distance_angstrom": 1.972}}, "O": {"Nb": {"number": 0.154, "median_distance_angstrom": 1.972}, "Ta": {"number": 0.87, "median_distance_angstrom": 1.976}, "Zr": {"number": 1.838, "median_distance_angstrom": 2.138}}, "Ta": {"O": {"number": 5.82, "median_distance_angstrom": 1.976}}, "Zr": {"O": {"number": 6.579, "median_distance_angstrom": 2.138}}}, "spectrum": {"note": "Near and below the gap it includes the defect states that so fast a quench leaves.", "photon_energy_ev": [3.7, 4.2, 4.7, 5.2, 5.7, 6.2, 6.7, 7.2, 7.7], "epsilon_2": [0.0, 0.003, 0.071, 0.497, 1.701, 3.614, 5.3, 5.888, 5.861]}, "notes_on_the_results": {"remarks": ["HSE06's highest filled and lowest empty levels at Γ, which may be a defect's, lie 4.21, 4.62, 4.45, 4.61 eV apart in the cells. It puts the six levels on each side of the gap 1.08 eV further apart, on average, than r²SCAN does.", "Tauc's line is fitted to the cells' mean r²SCAN spectrum of independent electrons, raised by that much, where α is 30,000 to 200,000 cm⁻¹. α first reaches 10,000 cm⁻¹ at 4.80 eV and 100,000 cm⁻¹ at 5.45 eV.", "The cells' own indices are 2.224, 2.159, 2.129, 2.186, and those cells' mean density is 6.358 g/cm³."]}, "run_times": ["melt and quench on the learned potential PET-MAD-S 1.6 (with VASP's single points, to correct its pressure), 6 runs (99 atoms): 7,090 to 7,697 s each on 4 vCPUs (AMD EPYC).", "r²SCAN+rVV10 relaxation in VASP, 6 runs (99 atoms): 377 to 1,025 s each on 16 vCPUs (AMD EPYC, Intel Xeon).", "r²SCAN response to a field in VASP, 4 runs (99 atoms): 1,644 to 1,922 s each on 16 vCPUs (AMD EPYC).", "r²SCAN+rVV10 force constants in VASP, 4 runs (99 atoms): 458 to 792 s each on 16 vCPUs (AMD EPYC, Intel Xeon).", "r²SCAN+rVV10 elastic constants in VASP, 6 runs (99 atoms): 741 to 1,479 s each on 16 vCPUs (AMD EPYC, Intel Xeon).", "HSE06 levels in VASP, 4 runs (99 atoms): 213 to 729 s each on 16 vCPUs (AMD EPYC).", "r²SCAN optical spectrum in VASP, 4 runs (99 atoms): 616 to 1,154 s each on 16 vCPUs (AMD EPYC, Intel Xeon)."]}